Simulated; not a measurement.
{"material": "CuSe₂ on 3C-SiC(110)", "family": "contacts to silicon carbide", "design": {"semiconductor": "3C-SiC", "face": "(110)", "contact": "CuSe2"}, "name": "CuSe₂ on 3C-SiC(110)", "semiconductor": "3C-SiC", "semiconductor_face": "(110)", "contact": "CuSe2", "contact_structure": "relaxed from COD 4105298", "contact_space_group": "Pnnm", "spin": "none, so any magnetic order is left out", "terminating_element": null, "segregated_element": null, "method": "Periodic cells of alternating semiconductor and contact, each with two interfaces and its own orientation of the contact, which takes the strain. The learned potential PET-MAD chose each cell's endings and arrangement. Our DFT code then relaxed all but the semiconductor's middle in r²SCAN (PAW, 480 eV). The potential searched cell 1 twice, on slabs with 6 and with 12 Å of the contact, and the first structure was kept unless the second was over 0.02 J/m² lower by that potential. A barrier joins r²SCAN's Fermi level to the bulk's HSE06 band edges through the electrostatic potential in that middle, with spin–orbit coupling in the valence edge. It and the interface energy are means of the cell's two interfaces. The interface energy is against the bulk semiconductor and the strained contact, whose strain energy is the learned potential's, at the chemical potentials given, which are in the middle of any range that is left free, and against the pure element for any added atoms. That with no reservoir has each cell at the potentials that favour it least, of those that the two crystals allow. A relaxation has settled once its forces are under 0.12 eV/Å and the next step promises under 0.03 eV, or once they are under 0.35 eV/Å and two steps have gained under 0.03 eV.", "check_against_measurements": {"summary": "This method failed its comparison with measurements on such contacts. Against 8 published barriers of cleanly laid or reacted contacts on bare 6H-SiC, it was 0.39 eV off (root mean square), and 0.18 eV too high on average. Seven more, on oxygen-covered 3C-SiC, were 0.71 eV too low. Over all 15, the difference between two contacts was 0.51 eV off, which is worse than the 0.41 eV of predicting none, and had the right sign in only 12 of 23 pairs that differ by 0.2 eV or more. Most compounds, and interface energies, are unchecked. The calculated gaps are 0.11 to 0.14 eV under the measured ones in Hara's thesis (Kyoto University). So these values are this method's, and aren't known to be a real contact's.", "properties": {}}, "notes": ["every interface is clean and at 0 K; the search lets the outer 3 to 4 Å of each crystal mix, which for a reactive metal can take up most or all of the contact, as that may be only 11 Å thick", "the search is short and can miss the lowest arrangement, and the barriers have no image lowering or band bending", "the k-mesh is shifted to leave out the zone's centre, so states at a band's very edge aren't sampled; a negative barrier means that the Fermi level lies in the band, and its size is rough", "VASP supplied the band edges' small steps from the k-mesh to the true extrema, and the spin–orbit shift"], "caution": "Some of these results are doubtful; see the notes after them.", "electron_barrier_eV": 0.45, "hole_barrier_eV": 1.78, "hse06_band_gap_eV": 2.22, "interface_energy_J_per_m2": 1.5, "interface_energy_with_no_reservoir_J_per_m2": 1.69, "values_are": "means over the cells", "cells_without_a_result": 0, "barrier_standard_error_eV": 0.27, "barrier_standard_error_is": "from the difference between a cell's two interfaces", "chemical_potentials_against_the_elements_eV": {"Si": -0.36, "C": -0.36, "Cu": -0.2, "Se": -0.1}, "cells": [{"contact_face": "(010)", "contact_strains_percent": [0.0, -5.7], "area_angstrom2": 53.6, "formula": "C54Cu16Se29Si57", "electron_barrier_eV": 0.64, "hole_barrier_eV": 1.58, "interface_energy_J_per_m2": 1.34, "rough_electron_barriers_at_the_semiconductors_upper_and_lower_faces_from_the_field_in_its_middle_eV": [0.82, 0.47], "k_mesh": [4, 4, 1], "largest_force_eV_per_angstrom": 0.129, "relaxation_settled": true, "thickest_mixed_layer_angstrom": 0.3, "contact_atoms": 45, "contact_atoms_over_3.6_angstrom_from_the_semiconductors": 33, "structure_from_the_learned_potential": {"lattice_angstrom": [[6.157, 0.0, 0.0], [0.0, 8.707, 0.0], [-2.563, -1.596, 39.656]], "species": ["Se", "Cu", "Se", "Cu", "Cu", "Se", "Se", "Se", "Se", "Si", "Cu", "Se", "Se", "Si", "C", "C", "Si", "Si", "C", "Si", "C", "C", "Si", "Si", "C", "C", "Si", "Si", "C", "C", "Si", "Si", "Si", "C", "Si", "C", "Si", "C", "Si", "C", "Si", "C", "Si", "C", "Si", "C", "Si", "C", "Si", "C", "Si", "C", "Si", "C", "Si", "C", "Si", "C", "Si", "C", "Si", "C", "Si", "C", "Si", "C", "Si", "C", "Si", "C", "Si", "C", "Si", "C", "Si", "C", "Si", "C", "Si", "C", "Si", "C", "Si", "C", "Si", "C", "Si", "C", "Si", "C", "Si", "C", "Si", "C", "Si", "C", "Si", "C", "Si", "C", "C", "Si", "C", "Si", "C", "C", "Si", "Si", "Si", "Si", "C", "C", "Si", "C", "Si", "C", "Si", "C", "C", "Si", "Si", "C", "Si", "Se", "Cu", "Se", "Cu", "Se", "Cu", "Se", "Se", "Se", "Cu", "Cu", "Cu", "Se", "Se", "Se", "Se", "Se", "Se", "Cu", "Cu", "Cu", "Se", "Se", "Se", "Se", "Se", "Se", "Cu", "Cu", "Cu", "Se", "Se", "Se"], "cartesian_positions_angstrom": [[0.402, 6.365, -15.725], [4.376, 5.266, -15.488], [3.149, 2.939, -15.729], [0.924, 8.597, -15.528], [5.465, 2.583, -15.369], [1.27, 1.841, -14.265], [4.426, 4.67, -13.265], [2.985, 7.836, -12.085], [0.061, 7.758, -12.077], [4.556, 6.24, -11.728], [1.424, 1.972, -11.824], [1.418, 4.399, -11.559], [4.688, 2.329, -11.443], [5.728, 4.012, -10.196], [4.499, 5.433, -10.055], [1.535, 1.109, -10.026], [0.053, 0.052, -9.985], [3.044, 0.095, -9.977], [4.633, 1.062, -9.904], [2.757, 4.718, -9.717], [0.075, 7.539, -8.542], [6.108, 3.275, -8.516], [4.658, 6.533, -8.503], [1.503, 2.182, -8.525], [3.136, 7.644, -8.486], [3.012, 3.302, -8.474], [1.674, 6.462, -8.458], [4.564, 2.192, -8.422], [4.612, 5.446, -6.952], [1.534, 1.095, -6.956], [0.019, 8.688, -6.954], [6.151, 4.369, -6.949], [3.081, 0.009, -6.929], [4.622, 1.085, -6.917], [3.068, 4.351, -6.892], [1.54, 5.441, -6.886], [4.615, 6.534, -5.394], [3.084, 3.252, -5.381], [4.628, 2.172, -5.376], [3.074, 7.622, -5.395], [1.534, 6.537, -5.372], [6.158, 3.269, -5.409], [1.536, 2.17, -5.396], [6.154, 7.622, -5.401], [0.0, 0.0, -3.848], [4.618, 5.442, -3.848], [0.0, 4.354, -3.848], [4.618, 1.088, -3.848], [3.079, 0.0, -3.848], [1.539, 5.442, -3.848], [3.079, 4.354, -3.848], [1.539, 1.088, -3.848], [1.539, 2.177, -2.309], [0.0, 7.619, -2.309], [1.539, 6.531, -2.309], [0.0, 3.265, -2.309], [4.618, 2.177, -2.309], [3.079, 7.619, -2.309], [4.618, 6.531, -2.309], [3.079, 3.265, -2.309], [3.079, 4.354, -0.77], [1.539, 1.088, -0.77], [3.079, 0.0, -0.77], [1.539, 5.442, -0.77], [6.157, 4.354, -0.77], [4.618, 1.088, -0.77], [6.157, 0.0, -0.77], [4.618, 5.442, -0.77], [4.618, 6.531, 0.77], [3.079, 3.265, 0.77], [4.618, 2.177, 0.77], [3.079, 7.619, 0.77], [1.539, 6.531, 0.77], [0.0, 3.265, 0.77], [1.539, 2.177, 0.77], [0.0, 7.619, 0.77], [0.0, 0.0, 2.309], [4.618, 5.442, 2.309], [0.0, 4.354, 2.309], [4.618, 1.088, 2.309], [3.079, 0.0, 2.309], [1.539, 5.442, 2.309], [3.079, 4.354, 2.309], [1.539, 1.088, 2.309], [1.539, 2.177, 3.848], [0.0, 7.619, 3.848], [1.539, 6.531, 3.848], [0.0, 3.265, 3.848], [4.618, 2.177, 3.848], [3.079, 7.619, 3.848], [4.618, 6.531, 3.848], [3.079, 3.265, 3.848], [3.088, 4.347, 5.388], [1.536, 1.095, 5.391], [3.076, 0.002, 5.398], [1.546, 5.428, 5.376], [-0.004, 4.349, 5.398], [4.614, 1.093, 5.395], [-0.005, 0.008, 5.377], [4.618, 5.444, 5.407], [6.158, 7.612, 6.881], [1.536, 6.527, 6.895], [3.083, 3.264, 6.93], [1.537, 2.189, 6.937], [3.078, 7.62, 6.939], [6.146, 3.279, 6.947], [4.609, 6.542, 6.96], [4.635, 2.155, 6.96], [3.028, 4.364, 8.453], [0.124, 8.646, 8.449], [1.602, 1.098, 8.455], [1.476, 5.477, 8.471], [3.116, 8.693, 8.516], [4.69, 1.013, 8.518], [6.131, 4.366, 8.525], [4.564, 5.465, 8.551], [1.248, 6.918, 9.716], [3.122, 3.226, 9.948], [0.051, 3.237, 9.971], [4.71, 2.187, 10.019], [1.555, 2.171, 10.028], [2.911, 7.654, 10.063], [4.13, 6.28, 10.225], [3.143, 4.515, 11.472], [2.506, 0.281, 11.485], [6.066, 6.503, 11.556], [0.291, 4.147, 11.694], [4.782, 0.98, 11.938], [0.825, 1.829, 12.34], [6.039, 3.517, 13.966], [1.901, 0.461, 13.969], [3.916, 6.313, 14.15], [5.825, 1.133, 14.894], [3.76, 4.058, 15.059], [1.722, 6.91, 15.061], [1.408, 4.55, 15.451], [3.482, 1.663, 15.389], [5.505, 7.444, 15.459], [4.524, 4.548, 17.385], [0.426, 1.679, 17.294], [2.468, 7.51, 17.342], [0.687, 3.996, 18.118], [2.765, 1.169, 17.983], [4.774, 6.968, 18.033], [0.926, 6.385, 18.73], [3.003, 3.483, 18.826], [5.072, 0.622, 18.737], [6.038, 3.501, 20.662], [2.02, 0.622, 20.611], [4.051, 6.447, 20.522], [3.801, 4.145, 21.466], [5.945, 1.164, 21.52], [1.66, 6.943, 21.012], [1.456, 4.63, 22.049], [3.556, 1.66, 22.072], [5.576, 7.478, 22.0]]}, "structure_relaxed_in_r2scan": {"lattice_angstrom": [[6.157, 0.0, 0.0], [0.0, 8.707, 0.0], [-2.474, -1.336, 39.93]], "species": ["Se", "Cu", "Se", "Cu", "Cu", "Se", "Se", "Se", "Se", "Si", "Cu", "Se", "Se", "Si", "C", "C", "Si", "Si", "C", "Si", "C", "C", "Si", "Si", "C", "C", "Si", "Si", "C", "C", "Si", "Si", "Si", "C", "Si", "C", "Si", "C", "Si", "C", "Si", "C", "Si", "C", "Si", "C", "Si", "C", "Si", "C", "Si", "C", "Si", "C", "Si", "C", "Si", "C", "Si", "C", "Si", "C", "Si", "C", "Si", "C", "Si", "C", "Si", "C", "Si", "C", "Si", "C", "Si", "C", "Si", "C", "Si", "C", "Si", "C", "Si", "C", "Si", "C", "Si", "C", "Si", "C", "Si", "C", "Si", "C", "Si", "C", "Si", "C", "Si", "C", "C", "Si", "C", "Si", "C", "C", "Si", "Si", "Si", "Si", "C", "C", "Si", "C", "Si", "C", "Si", "C", "C", "Si", "Si", "C", "Si", "Se", "Cu", "Se", "Cu", "Se", "Cu", "Se", "Se", "Se", "Cu", "Cu", "Cu", "Se", "Se", "Se", "Se", "Se", "Se", "Cu", "Cu", "Cu", "Se", "Se", "Se", "Se", "Se", "Se", "Cu", "Cu", "Cu", "Se", "Se", "Se"], "cartesian_positions_angstrom": [[0.184, 6.38, -15.642], [4.218, 5.189, -15.476], [3.171, 2.835, -15.711], [0.832, 8.582, -15.557], [5.49, 2.467, -15.53], [1.212, 1.811, -14.301], [4.341, 4.679, -13.241], [3.13, 7.995, -12.171], [0.241, 7.532, -11.952], [4.535, 6.304, -11.727], [1.359, 1.912, -11.848], [1.441, 4.341, -11.562], [4.746, 2.292, -11.453], [5.722, 4.027, -10.192], [4.478, 5.438, -10.068], [1.551, 1.094, -10.009], [0.078, 0.013, -9.979], [3.078, 0.099, -10.004], [4.67, 1.056, -9.914], [2.766, 4.702, -9.72], [0.071, 7.534, -8.512], [6.115, 3.289, -8.51], [4.653, 6.53, -8.505], [1.504, 2.18, -8.524], [3.139, 7.646, -8.498], [3.015, 3.296, -8.469], [1.669, 6.466, -8.444], [4.579, 2.189, -8.434], [4.608, 5.447, -6.946], [1.532, 1.094, -6.952], [0.019, 8.682, -6.951], [6.148, 4.37, -6.946], [3.082, 0.01, -6.944], [4.624, 1.085, -6.923], [3.07, 4.344, -6.892], [1.543, 5.433, -6.877], [4.614, 6.535, -5.396], [3.085, 3.25, -5.376], [4.628, 2.168, -5.383], [3.071, 7.624, -5.398], [1.534, 6.531, -5.375], [6.158, 3.267, -5.402], [1.536, 2.168, -5.399], [6.156, 7.62, -5.393], [0.0, 0.0, -3.848], [4.618, 5.442, -3.848], [0.0, 4.354, -3.848], [4.618, 1.088, -3.848], [3.079, 0.0, -3.848], [1.539, 5.442, -3.848], [3.079, 4.354, -3.848], [1.539, 1.088, -3.848], [1.539, 2.177, -2.309], [0.0, 7.619, -2.309], [1.539, 6.531, -2.309], [0.0, 3.265, -2.309], [4.618, 2.177, -2.309], [3.079, 7.619, -2.309], [4.618, 6.531, -2.309], [3.079, 3.265, -2.309], [3.079, 4.354, -0.77], [1.539, 1.088, -0.77], [3.079, 0.0, -0.77], [1.539, 5.442, -0.77], [6.157, 4.354, -0.77], [4.618, 1.088, -0.77], [6.157, 0.0, -0.77], [4.618, 5.442, -0.77], [4.618, 6.531, 0.77], [3.079, 3.265, 0.77], [4.618, 2.177, 0.77], [3.079, 7.619, 0.77], [1.539, 6.531, 0.77], [0.0, 3.265, 0.77], [1.539, 2.177, 0.77], [0.0, 7.619, 0.77], [0.0, 0.0, 2.309], [4.618, 5.442, 2.309], [0.0, 4.354, 2.309], [4.618, 1.088, 2.309], [3.079, 0.0, 2.309], [1.539, 5.442, 2.309], [3.079, 4.354, 2.309], [1.539, 1.088, 2.309], [1.539, 2.177, 3.848], [0.0, 7.619, 3.848], [1.539, 6.531, 3.848], [0.0, 3.265, 3.848], [4.618, 2.177, 3.848], [3.079, 7.619, 3.848], [4.618, 6.531, 3.848], [3.079, 3.265, 3.848], [3.086, 4.348, 5.385], [1.535, 1.094, 5.395], [3.076, -0.001, 5.399], [1.545, 5.429, 5.377], [-0.006, 4.35, 5.395], [4.612, 1.092, 5.392], [-0.008, 0.004, 5.376], [4.616, 5.445, 5.407], [6.156, 7.612, 6.878], [1.53, 6.525, 6.893], [3.081, 3.264, 6.929], [1.534, 2.192, 6.939], [3.073, 7.618, 6.941], [6.144, 3.28, 6.947], [4.608, 6.542, 6.957], [4.634, 2.154, 6.952], [3.024, 4.359, 8.453], [0.115, 8.649, 8.443], [1.602, 1.095, 8.464], [1.476, 5.482, 8.471], [3.114, 8.691, 8.515], [4.678, 1.017, 8.506], [6.131, 4.372, 8.516], [4.562, 5.464, 8.546], [1.239, 6.912, 9.718], [3.126, 3.21, 9.947], [0.054, 3.233, 9.957], [4.714, 2.176, 9.997], [1.552, 2.182, 10.004], [2.911, 7.647, 10.064], [4.133, 6.26, 10.217], [3.157, 4.468, 11.478], [2.631, 0.138, 11.632], [6.079, 6.444, 11.552], [0.443, 4.109, 11.702], [4.863, 0.942, 11.901], [0.894, 1.781, 12.317], [6.124, 3.502, 13.975], [1.963, 0.462, 13.983], [3.974, 6.354, 14.148], [5.931, 1.177, 14.926], [3.875, 4.134, 15.109], [1.795, 6.923, 15.142], [1.496, 4.563, 15.459], [3.604, 1.726, 15.316], [5.594, 7.521, 15.395], [4.575, 4.582, 17.467], [0.468, 1.664, 17.31], [2.531, 7.49, 17.442], [0.815, 4.038, 17.85], [2.886, 1.207, 17.68], [4.808, 6.931, 18.206], [0.956, 6.327, 18.798], [3.006, 3.395, 18.766], [5.059, 0.593, 18.713], [6.01, 3.465, 20.979], [1.948, 0.59, 20.81], [4.079, 6.41, 20.778], [3.974, 4.237, 21.949], [6.016, 1.216, 21.895], [1.671, 6.907, 21.174], [1.541, 4.624, 22.227], [3.594, 1.729, 22.176], [5.608, 7.523, 22.225]]}}, {"contact_face": "(011)", "contact_strains_percent": [6.1, 4.0], "area_angstrom2": 40.2, "formula": "C33Cu9Se16Si35", "electron_barrier_eV": 0.48, "hole_barrier_eV": 1.74, "interface_energy_J_per_m2": 1.38, "rough_electron_barriers_at_the_semiconductors_upper_and_lower_faces_from_the_field_in_its_middle_eV": [0.75, 0.21], "k_mesh": [6, 4, 1], "largest_force_eV_per_angstrom": 0.091, "relaxation_settled": true, "thickest_mixed_layer_angstrom": 0.3, "contact_atoms": 25, "contact_atoms_over_3.6_angstrom_from_the_semiconductors": 14, "structure_from_the_learned_potential": {"lattice_angstrom": [[3.079, 4.354, 0.0], [-6.157, 4.354, 0.0], [-2.292, 2.061, 31.073]], "species": ["Se", "Cu", "Se", "Cu", "Se", "Se", "Se", "Se", "Si", "Cu", "Si", "C", "C", "Si", "Si", "C", "Si", "Si", "C", "Si", "C", "Si", "C", "Si", "C", "Si", "C", "Si", "C", "Si", "C", "Si", "C", "Si", "C", "Si", "C", "Si", "C", "Si", "C", "Si", "C", "Si", "C", "Si", "C", "Si", "C", "Si", "C", "Si", "C", "Si", "C", "Si", "C", "Si", "C", "Si", "C", "Si", "C", "Si", "C", "Si", "C", "Si", "C", "Si", "C", "Si", "Si", "C", "C", "C", "Si", "Se", "Cu", "Cu", "Se", "Se", "Se", "Cu", "Cu", "Se", "Se", "Se", "Se", "Cu", "Cu", "Se", "Se"], "cartesian_positions_angstrom": [[-4.733, 4.571, -13.615], [-0.009, 2.037, -12.326], [-2.227, 1.52, -13.061], [-2.995, 7.725, -11.989], [-0.172, 0.787, -10.319], [-2.937, 6.092, -10.181], [0.168, 3.739, -9.089], [-3.188, 3.287, -8.952], [-4.887, 6.09, -8.852], [-1.302, 2.009, -8.445], [-2.058, 6.825, -8.197], [-4.622, 5.461, -7.025], [-1.591, 5.482, -6.928], [-3.04, 8.635, -6.887], [-3.081, 4.386, -6.906], [1.616, 5.347, -6.835], [0.031, 4.482, -6.912], [-1.544, 6.53, -5.348], [-3.077, 3.248, -5.418], [-4.632, 6.553, -5.423], [-3.064, 7.592, -5.339], [-1.51, 2.151, -5.409], [-0.018, 3.282, -5.434], [-3.079, 4.354, -3.848], [-1.539, 5.442, -3.848], [-6.157, 4.354, -3.848], [-4.618, 5.442, -3.848], [0.0, 4.354, -3.848], [-1.539, 1.088, -3.848], [-1.539, 6.531, -2.309], [-3.079, 3.265, -2.309], [-4.618, 6.531, -2.309], [-3.079, 7.619, -2.309], [-1.539, 2.177, -2.309], [0.0, 3.265, -2.309], [-3.079, 4.354, -0.77], [-1.539, 5.442, -0.77], [-6.157, 4.354, -0.77], [-4.618, 5.442, -0.77], [0.0, 4.354, -0.77], [-1.539, 1.088, -0.77], [-1.539, 6.531, 0.77], [-3.079, 3.265, 0.77], [-4.618, 6.531, 0.77], [-3.079, 7.619, 0.77], [-1.539, 2.177, 0.77], [0.0, 3.265, 0.77], [-3.079, 4.354, 2.309], [-1.539, 5.442, 2.309], [-6.157, 4.354, 2.309], [-4.618, 5.442, 2.309], [0.0, 4.354, 2.309], [-1.539, 1.088, 2.309], [-1.539, 6.531, 3.848], [-3.079, 3.265, 3.848], [-4.618, 6.531, 3.848], [-3.079, 7.619, 3.848], [-1.539, 2.177, 3.848], [0.0, 3.265, 3.848], [-3.073, 4.349, 5.411], [-1.538, 5.45, 5.399], [-6.158, 4.351, 5.387], [-4.614, 5.429, 5.375], [-0.006, 4.364, 5.366], [-1.544, 1.095, 5.39], [1.532, 2.192, 6.868], [-0.002, 3.241, 6.871], [-1.552, 2.181, 6.955], [-3.063, 7.586, 6.941], [-1.514, 6.506, 6.991], [-3.101, 3.289, 7.009], [0.05, 4.365, 8.346], [-0.016, 0.032, 8.406], [1.555, 5.398, 8.427], [-4.687, 5.509, 8.419], [-1.481, 5.363, 8.464], [-3.07, 4.475, 8.533], [0.837, 2.451, 9.905], [-1.853, 1.992, 10.093], [-1.419, 5.971, 10.406], [-3.045, 7.7, 10.513], [-3.111, 3.841, 10.747], [0.172, 4.826, 11.81], [-1.41, 1.407, 13.29], [-1.335, 5.673, 13.421], [-3.558, 6.316, 14.107], [-1.09, 3.42, 14.405], [2.698, 4.253, 14.76], [-0.339, 7.568, 14.516], [-4.183, 4.958, 16.023], [1.999, 4.372, 17.025], [-1.011, 5.615, 17.571], [1.49, 2.263, 17.779]]}, "structure_relaxed_in_r2scan": {"lattice_angstrom": [[3.079, 4.354, 0.0], [-6.157, 4.354, 0.0], [-2.263, 2.036, 31.139]], "species": ["Se", "Cu", "Se", "Cu", "Se", "Se", "Se", "Se", "Si", "Cu", "Si", "C", "C", "Si", "Si", "C", "Si", "Si", "C", "Si", "C", "Si", "C", "Si", "C", "Si", "C", "Si", "C", "Si", "C", "Si", "C", "Si", "C", "Si", "C", "Si", "C", "Si", "C", "Si", "C", "Si", "C", "Si", "C", "Si", "C", "Si", "C", "Si", "C", "Si", "C", "Si", "C", "Si", "C", "Si", "C", "Si", "C", "Si", "C", "Si", "C", "Si", "C", "Si", "C", "Si", "Si", "C", "C", "C", "Si", "Se", "Cu", "Cu", "Se", "Se", "Se", "Cu", "Cu", "Se", "Se", "Se", "Se", "Cu", "Cu", "Se", "Se"], "cartesian_positions_angstrom": [[-4.739, 4.549, -13.594], [0.03, 2.128, -12.372], [-2.182, 1.552, -13.129], [-2.997, 7.679, -11.981], [-0.172, 0.83, -10.418], [-2.949, 6.091, -10.173], [0.166, 3.723, -9.07], [-3.189, 3.268, -8.956], [-4.911, 6.079, -8.843], [-1.362, 1.855, -8.589], [-2.06, 6.827, -8.201], [-4.621, 5.455, -7.021], [-1.594, 5.488, -6.927], [-3.055, 8.65, -6.876], [-3.078, 4.384, -6.902], [1.608, 5.356, -6.826], [0.026, 4.478, -6.898], [-1.548, 6.53, -5.347], [-3.081, 3.251, -5.411], [-4.634, 6.553, -5.426], [-3.068, 7.593, -5.334], [-1.512, 2.156, -5.41], [-0.019, 3.284, -5.423], [-3.079, 4.354, -3.848], [-1.539, 5.442, -3.848], [-6.157, 4.354, -3.848], [-4.618, 5.442, -3.848], [0.0, 4.354, -3.848], [-1.539, 1.088, -3.848], [-1.539, 6.531, -2.309], [-3.079, 3.265, -2.309], [-4.618, 6.531, -2.309], [-3.079, 7.619, -2.309], [-1.539, 2.177, -2.309], [0.0, 3.265, -2.309], [-3.079, 4.354, -0.77], [-1.539, 5.442, -0.77], [-6.157, 4.354, -0.77], [-4.618, 5.442, -0.77], [0.0, 4.354, -0.77], [-1.539, 1.088, -0.77], [-1.539, 6.531, 0.77], [-3.079, 3.265, 0.77], [-4.618, 6.531, 0.77], [-3.079, 7.619, 0.77], [-1.539, 2.177, 0.77], [0.0, 3.265, 0.77], [-3.079, 4.354, 2.309], [-1.539, 5.442, 2.309], [-6.157, 4.354, 2.309], [-4.618, 5.442, 2.309], [0.0, 4.354, 2.309], [-1.539, 1.088, 2.309], [-1.539, 6.531, 3.848], [-3.079, 3.265, 3.848], [-4.618, 6.531, 3.848], [-3.079, 7.619, 3.848], [-1.539, 2.177, 3.848], [0.0, 3.265, 3.848], [-3.073, 4.352, 5.411], [-1.539, 5.449, 5.39], [-6.155, 4.354, 5.393], [-4.611, 5.432, 5.374], [-0.007, 4.367, 5.368], [-1.545, 1.096, 5.388], [1.532, 2.197, 6.872], [-0.001, 3.248, 6.87], [-1.551, 2.19, 6.951], [-3.058, 7.588, 6.941], [-1.509, 6.506, 6.98], [-3.101, 3.294, 6.997], [0.05, 4.379, 8.338], [-0.018, 0.03, 8.408], [1.556, 5.399, 8.413], [-4.689, 5.509, 8.425], [-1.474, 5.369, 8.459], [-3.065, 4.477, 8.52], [0.845, 2.433, 9.905], [-1.775, 1.974, 10.134], [-1.382, 6.027, 10.402], [-3.062, 7.721, 10.542], [-3.082, 3.836, 10.733], [0.195, 4.859, 11.829], [-1.418, 1.426, 13.336], [-1.394, 5.65, 13.358], [-3.596, 6.262, 14.108], [-1.17, 3.447, 14.43], [2.667, 4.23, 14.769], [-0.431, 7.597, 14.46], [-4.143, 4.946, 16.049], [1.954, 4.354, 17.011], [-0.953, 5.631, 17.548], [1.516, 2.236, 17.79]]}}, {"contact_face": "(010)", "contact_strains_percent": [6.1, -0.0], "area_angstrom2": 40.2, "formula": "C38Cu9Se16Si40", "electron_barrier_eV": 0.21, "hole_barrier_eV": 2.01, "interface_energy_J_per_m2": 1.77, "rough_electron_barriers_at_the_semiconductors_upper_and_lower_faces_from_the_field_in_its_middle_eV": [-0.53, 0.95], "k_mesh": [6, 4, 1], "largest_force_eV_per_angstrom": 0.062, "relaxation_settled": true, "thickest_mixed_layer_angstrom": 0.9, "contact_atoms": 25, "contact_atoms_over_3.6_angstrom_from_the_semiconductors": 16, "structure_from_the_learned_potential": {"lattice_angstrom": [[3.079, 4.354, 0.0], [-6.157, 4.354, 0.0], [0.943, 2.365, 34.307]], "species": ["Cu", "Cu", "Se", "Se", "Si", "Se", "Cu", "Cu", "Se", "Si", "C", "Si", "C", "C", "Si", "Si", "C", "C", "Si", "Si", "C", "Si", "C", "Si", "C", "C", "Si", "Si", "C", "Si", "C", "Si", "C", "Si", "C", "Si", "C", "Si", "C", "Si", "C", "Si", "C", "Si", "C", "Si", "C", "Si", "C", "Si", "C", "Si", "C", "Si", "C", "Si", "C", "Si", "C", "Si", "C", "Si", "C", "Si", "C", "Si", "C", "Si", "C", "Si", "C", "Si", "C", "Si", "C", "Si", "C", "Si", "Si", "C", "C", "Si", "Si", "C", "C", "Si", "Se", "Se", "Cu", "Se", "Se", "Cu", "Cu", "Se", "Se", "Se", "Se", "Cu", "Cu", "Se", "Se", "Se", "Se"], "cartesian_positions_angstrom": [[-1.146, 1.433, -15.531], [-4.303, 3.566, -15.579], [-2.412, 6.64, -13.879], [1.127, 4.803, -13.499], [-3.461, 7.974, -12.336], [-3.021, 3.753, -12.222], [-1.44, 6.008, -11.87], [-1.775, 1.921, -11.628], [0.846, 2.426, -11.44], [-3.062, 4.467, -10.058], [-1.476, 5.389, -10.02], [-0.024, 0.032, -10.024], [-4.68, 5.5, -9.966], [1.544, 5.396, -9.921], [0.051, 4.375, -9.873], [-1.51, 6.521, -8.532], [-3.094, 3.296, -8.535], [-3.062, 7.589, -8.516], [-1.554, 2.179, -8.48], [1.534, 2.191, -8.42], [-0.008, 3.238, -8.409], [-3.072, 4.357, -6.951], [-1.536, 5.453, -6.946], [-0.001, -0.001, -6.947], [-1.546, 1.092, -6.92], [-4.614, 5.435, -6.918], [-0.006, 4.36, -6.899], [-1.54, 6.532, -5.399], [-3.076, 3.268, -5.403], [-4.617, 6.529, -5.381], [-3.08, 7.62, -5.401], [-1.539, 2.176, -5.385], [-0.0, 3.262, -5.375], [-3.079, 4.354, -3.848], [-1.539, 5.442, -3.848], [-6.157, 4.354, -3.848], [-4.618, 5.442, -3.848], [0.0, 4.354, -3.848], [-1.539, 1.088, -3.848], [-1.539, 6.531, -2.309], [-3.079, 3.265, -2.309], [-4.618, 6.531, -2.309], [-3.079, 7.619, -2.309], [-1.539, 2.177, -2.309], [0.0, 3.265, -2.309], [-3.079, 4.354, -0.77], [-1.539, 5.442, -0.77], [-6.157, 4.354, -0.77], [-4.618, 5.442, -0.77], [0.0, 4.354, -0.77], [-1.539, 1.088, -0.77], [-1.539, 6.531, 0.77], [-3.079, 3.265, 0.77], [-4.618, 6.531, 0.77], [-3.079, 7.619, 0.77], [-1.539, 2.177, 0.77], [0.0, 3.265, 0.77], [-3.079, 4.354, 2.309], [-1.539, 5.442, 2.309], [-6.157, 4.354, 2.309], [-4.618, 5.442, 2.309], [0.0, 4.354, 2.309], [-1.539, 1.088, 2.309], [-1.539, 6.531, 3.848], [-3.079, 3.265, 3.848], [-4.618, 6.531, 3.848], [-3.079, 7.619, 3.848], [-1.539, 2.177, 3.848], [0.0, 3.265, 3.848], [-3.077, 4.358, 5.404], [-1.544, 5.453, 5.409], [-6.159, 4.327, 5.38], [-4.617, 5.43, 5.38], [-0.005, 4.369, 5.367], [-1.533, 1.082, 5.382], [-1.532, 2.182, 6.879], [0.007, 3.285, 6.922], [1.456, 2.103, 6.952], [-1.554, 6.512, 6.98], [-3.086, 3.249, 6.992], [-3.084, 7.599, 7.0], [-5.88, 4.684, 8.21], [-0.001, 4.401, 8.426], [-1.501, 5.434, 8.481], [-1.444, 1.084, 8.479], [-2.759, 4.127, 8.627], [-1.302, 2.59, 9.836], [-4.561, 4.3, 10.093], [-1.359, 6.205, 10.269], [1.737, 3.279, 12.379], [-1.268, 5.54, 12.455], [-3.761, 5.389, 13.302], [-0.578, 3.16, 13.329], [-3.119, 2.936, 13.663], [-0.162, 0.603, 13.639], [-0.023, 4.074, 15.471], [-3.121, 6.202, 15.448], [2.483, 4.356, 16.112], [-0.562, 6.57, 16.143], [-1.084, 2.543, 16.892], [-4.217, 4.666, 16.825], [2.123, 3.814, 18.483], [-1.021, 5.984, 18.492]]}, "structure_relaxed_in_r2scan": {"lattice_angstrom": [[3.079, 4.354, 0.0], [-6.157, 4.354, 0.0], [0.923, 2.309, 34.255]], "species": ["Cu", "Cu", "Se", "Se", "Si", "Se", "Cu", "Cu", "Se", "Si", "C", "Si", "C", "C", "Si", "Si", "C", "C", "Si", "Si", "C", "Si", "C", "Si", "C", "C", "Si", "Si", "C", "Si", "C", "Si", "C", "Si", "C", "Si", "C", "Si", "C", "Si", "C", "Si", "C", "Si", "C", "Si", "C", "Si", "C", "Si", "C", "Si", "C", "Si", "C", "Si", "C", "Si", "C", "Si", "C", "Si", "C", "Si", "C", "Si", "C", "Si", "C", "Si", "C", "Si", "C", "Si", "C", "Si", "C", "Si", "Si", "C", "C", "Si", "Si", "C", "C", "Si", "Se", "Se", "Cu", "Se", "Se", "Cu", "Cu", "Se", "Se", "Se", "Se", "Cu", "Cu", "Se", "Se", "Se", "Se"], "cartesian_positions_angstrom": [[-1.176, 1.485, -15.468], [-4.281, 3.645, -15.578], [-2.402, 6.696, -13.906], [1.078, 4.75, -13.512], [-3.47, 7.982, -12.325], [-3.026, 3.743, -12.209], [-1.434, 6.027, -11.884], [-1.722, 1.909, -11.677], [0.88, 2.363, -11.452], [-3.066, 4.453, -10.042], [-1.483, 5.377, -10.008], [-0.027, 0.023, -10.004], [-4.676, 5.483, -9.959], [1.543, 5.388, -9.912], [0.053, 4.378, -9.871], [-1.51, 6.517, -8.524], [-3.097, 3.294, -8.519], [-3.063, 7.582, -8.499], [-1.556, 2.181, -8.483], [1.53, 2.19, -8.423], [-0.009, 3.24, -8.408], [-3.075, 4.358, -6.952], [-1.536, 5.45, -6.936], [-0.002, 0.001, -6.949], [-1.546, 1.092, -6.916], [-4.616, 5.435, -6.913], [-0.006, 4.361, -6.906], [-1.54, 6.533, -5.404], [-3.076, 3.267, -5.394], [-4.619, 6.53, -5.388], [-3.082, 7.62, -5.393], [-1.539, 2.175, -5.391], [-0.001, 3.263, -5.371], [-3.079, 4.354, -3.848], [-1.539, 5.442, -3.848], [-6.157, 4.354, -3.848], [-4.618, 5.442, -3.848], [0.0, 4.354, -3.848], [-1.539, 1.088, -3.848], [-1.539, 6.531, -2.309], [-3.079, 3.265, -2.309], [-4.618, 6.531, -2.309], [-3.079, 7.619, -2.309], [-1.539, 2.177, -2.309], [0.0, 3.265, -2.309], [-3.079, 4.354, -0.77], [-1.539, 5.442, -0.77], [-6.157, 4.354, -0.77], [-4.618, 5.442, -0.77], [0.0, 4.354, -0.77], [-1.539, 1.088, -0.77], [-1.539, 6.531, 0.77], [-3.079, 3.265, 0.77], [-4.618, 6.531, 0.77], [-3.079, 7.619, 0.77], [-1.539, 2.177, 0.77], [0.0, 3.265, 0.77], [-3.079, 4.354, 2.309], [-1.539, 5.442, 2.309], [-6.157, 4.354, 2.309], [-4.618, 5.442, 2.309], [0.0, 4.354, 2.309], [-1.539, 1.088, 2.309], [-1.539, 6.531, 3.848], [-3.079, 3.265, 3.848], [-4.618, 6.531, 3.848], [-3.079, 7.619, 3.848], [-1.539, 2.177, 3.848], [0.0, 3.265, 3.848], [-3.076, 4.357, 5.406], [-1.546, 5.456, 5.402], [-6.16, 4.331, 5.382], [-4.616, 5.434, 5.375], [-0.005, 4.373, 5.374], [-1.531, 1.088, 5.383], [-1.532, 2.188, 6.888], [0.005, 3.296, 6.915], [1.467, 2.127, 6.944], [-1.553, 6.516, 6.983], [-3.088, 3.254, 6.983], [-3.084, 7.614, 6.992], [-5.881, 4.687, 8.224], [-0.008, 4.399, 8.442], [-1.514, 5.43, 8.464], [-1.441, 1.099, 8.48], [-2.757, 4.115, 8.63], [-1.331, 2.564, 9.858], [-4.575, 4.271, 10.089], [-1.321, 6.113, 10.288], [1.745, 3.289, 12.332], [-1.252, 5.528, 12.484], [-3.763, 5.394, 13.291], [-0.555, 3.148, 13.328], [-3.092, 2.97, 13.64], [-0.143, 0.618, 13.613], [0.018, 4.082, 15.493], [-3.164, 6.175, 15.462], [2.475, 4.366, 16.13], [-0.53, 6.572, 16.121], [-1.093, 2.536, 16.873], [-4.272, 4.598, 16.788], [2.105, 3.86, 18.523], [-1.002, 6.001, 18.469]]}}], "notes_on_the_results": {"notes": ["in cell 2 part of the thin contact has sheared or left its crystal's sites, and the interface energy includes what that gained", "at electron barriers under 0.02 eV the Fermi level is inside r²SCAN's own conduction band, whose electrons may hold the barrier up", "the search could add or remove atoms at the chemical potentials given, as if from a reservoir, and the interface energy includes what that gained; had the two crystals been their only source, with pure elements left over, the same cells would give 1.69 J/m², or less if those elements reacted in turn"]}, "run_times": ["structure search with the learned potential PET-MAD, 4 runs (93 to 156 atoms): 607 to 858 s each on 16 vCPUs (AMD EPYC).", "r²SCAN relaxation in our DFT code, 3 runs (93 to 156 atoms): 115 to 446 s each on 16 vCPUs (Intel Xeon).", "r²SCAN single point in our DFT code (156 atoms): 937 s on 16 vCPUs (Intel Xeon).", "r²SCAN single point in our DFT code, 2 runs (93 to 103 atoms): 174 to 194 s each on 16 vCPUs (Intel Xeon).", "structure search with the learned potential PET-MAD (165 atoms): 1,143 s on 16 vCPUs (AMD EPYC)."]}